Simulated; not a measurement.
{"formula": "Ba2LaCu2CoO7", "space_group": "Pmmm", "property": "effective masses", "method": {"name": "r²SCAN+U without spin–orbit coupling or phonons, as the bare bands' conductivity masses, averaged over each edge's carriers at 300 K", "program": "The DFT code and BoltzTraP2 26.3.1", "known_error": "We have no test on magnets, whose masses depend strongly on the functional and the U."}, "notes": ["A carrier's mass is the harmonic mean over directions.", "The distance to the next band is the least at one k-point, among the states within 0.1 eV of the edge.", "The moments are held in their order, which a real crystal may have lost at 300 K. Another order, even of nearly the same energy, can halve or double a heavy mass.", "Values are capped at 50 mₑ. A heavier mass is only rough, and the interpolation's noise can make it far too light.", "These masses can depend strongly on the U, and with the same U two codes differed by a quarter in one of our tests. Real carriers in such a crystal may hop as small polarons, which are left out.", "The remaining notes are on the crystal's structure and ground state.", "r²SCAN binds monovalent Cu in oxides too weakly against divalent Cu and the metal, by about 0.1 eV for each Cu atom in our test against measurement. So it makes Cu₂O unstable against CuO and Cu, though the real one is stable.", "r²SCAN+U can choose the wrong magnetic order, or give one to a crystal that really has none."], "caution": "Some of these results are doubtful; see the notes after them.", "values": {"electron_mass_mₑ": 0.62, "electron_masses_by_direction_mₑ": {"along b": 0.22, "along a": 3.4, "along c": 16}, "electron_density_of_states_mass_mₑ": 1.6, "effective_density_of_conduction_states_at_300_K_per_cm3": 4.9e+19, "distance_to_the_next_conduction_band_of_its_spin_eV": 0.12, "hole_mass_mₑ": 0.64, "hole_masses_by_direction_mₑ": {"along b": 0.42, "along a": 0.44, "along c": "over 50"}, "hole_density_of_states_mass_mₑ": 2.8, "effective_density_of_valence_states_at_300_K_per_cm3": 1.2e+20, "distance_to_the_next_valence_band_of_its_spin_eV": 0.0}, "structure": {"cell": {"a": 3.906, "b": 3.911, "c": 11.808}, "sites": [["Ba", "2q", 0, 0, 0.3171], ["La", "1a", 0, 0, 0], ["Cu", "2t", 0.5, 0.5, 0.1509], ["Co", "1h", 0.5, 0.5, 0.5], ["O", "1d", 0.5, 0, 0.5], ["O", "2r", 0, 0.5, 0.1351], ["O", "2s", 0.5, 0, 0.1335], ["O", "2t", 0.5, 0.5, 0.3477]], "relaxed_in": "r²SCAN+U (U = 2.3 eV on Co)", "starting_structure": "a calculated one from the Materials Project"}, "ground_state": {"method": "r²SCAN+U", "program": "dft", "energy_above_hull_meV_per_atom": 21, "magnetic_order": "antiferromagnetic"}, "notes_on_the_results": {"notes": ["Holes: 0.42 mₑ along b, 0.44 along a and 56 along c, with a harmonic mean of 0.64. Their density-of-states mass, with all bands and valleys, is 2.79 mₑ. At the edge's own wavevector, the next band of its spin lies 0.03 eV lower. Among the states within 0.1 eV of the edge, that vertical distance falls to zero.", "The gap of these bands, 0.19 eV, is well under HSE06's, 1.45, but HSE06 can overstate the gaps of such compounds, so either may be the nearer.", "The real crystal may be a metal, without these band edges.", "The magnetic cell is twice as large as the crystal's primitive cell. That folds the bands, so the next band can be the same one, brought from another wavevector.", "The remaining notes are on the crystal's structure and ground state.", "The crystal has moments on Cu, which has no U, and in our tests on such compounds so narrow a gap in r²SCAN+U was typically a seventh of HSE06's."]}, "run_times": {"this_property": ["r²SCAN+U single point with band energies, 7 runs (26 atoms, 100 k-points, spin-polarised): from 22 s (bands at 1 k-point) to 2.0 min (bands at 320 k-points) on 16 vCPUs (AMD EPYC), summing to 9.8 min.", "BoltzTraP2, band interpolation and Boltzmann transport (26 atoms, 10 bands, 826 irreducible k-points): 34 s on 4 vCPUs (AMD EPYC).", "Together these used 2.6 vCPU-hours."]}}